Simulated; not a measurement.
{"formula": "ZrF4", "space_group": "P4_2/m", "property": "band gap under pressure", "method": {"name": "r²SCAN, from cells of slightly less and more volume with the shape and atoms relaxed, at 0 K", "program": "dft", "known_error": "In our tests of r²SCAN on nine mostly stiff crystals without moments, the gap's dE/d ln V was on average 1.0 eV from the measured one and its dE/dP 7 meV per GPa, though a soft crystal's error per GPa can be many times that."}, "notes": ["The remaining notes are on the crystal's structure and ground state.", "The gap of a halide in r²SCAN is typically 25 to 35% too narrow, by our tests."], "structure": {"cell": {"a": 7.917, "c": 7.73}, "sites": [["Zr", "8k", 0.1804, 0.3173, 0.2301], ["F", "4i", 0, 0.5, 0.2982], ["F", "4j", 0.1646, 0.4617, 0], ["F", "4j", 0.2082, 0.1715, 0], ["F", "4j", 0.3188, 0.8046, 0], ["F", "8k", 0.0597, 0.7886, 0.1928], ["F", "8k", 0.2968, 0.5638, 0.2871]], "relaxed_in": "r²SCAN", "starting_structure": "a measured one from the Crystallography Open Database"}, "values": {"gap_slope_with_pressure_meV_per_GPa": 16.2, "gap_slope_with_log_volume_eV": -1.72, "least_direct_gap_slope_with_log_volume_eV": -1.73, "hydrostatic_bulk_modulus_GPa": 106}, "ground_state": {"method": "r²SCAN", "program": "dft", "energy_above_hull_meV_per_atom": 0, "band_gap_eV": 5.83, "magnetic_order": "none"}, "notes_on_the_results": {"notes": ["With 2% less and more volume (steps of 0.02 in ln V), and the shape and atoms relaxed, the pressure changes by +2.20 and −2.05 GPa, which is a bulk modulus of 106 GPa. Each 1% of volume changes a by 0.35% and c by 0.30%.", "The r²SCAN gap changes by +36 meV when squeezed and by −33 meV when stretched, so dE/d ln V is −1.72 eV and dE/dP is 16.2 meV per GPa.", "The gap stays direct, so the least direct gap has nearly the same slope."]}, "run_times": {"this_property": ["r²SCAN relaxation in a fixed cell, 5 runs (40 atoms, 96 k-points): from 16 s (1 step) to 41 s (5 steps) on 16 vCPUs (AMD EPYC), summing to 2.1 min.", "r²SCAN single point with band energies, 3 runs (40 atoms, 3×3×3 k-mesh, bands at 28 k-points): 11 to 13 s each on 16 vCPUs (AMD EPYC), summing to 35 s.", "Together these used 43 vCPU-minutes."]}}